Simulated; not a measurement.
{"material": "NiAl(110) on C-ended W₂C(110) (ζ-Fe₂N structure)", "family": "metal films on conducting carbides and nitrides", "design": {"metal": "NiAl(110)", "substrate": "W2C(110):C"}, "interface": "NiAl(110) on C-ended W₂C(110) (ζ-Fe₂N structure)", "metal_structure": "caesium chloride", "model": "A clean film on a clean face, at 0 K. It is strained to a common cell with at least six of its atoms to a layer, and never to a smaller one or a multiple of that, even where the two lattices match, so it usually meets the face at many different sites. The work of adhesion is the work to part them, or twice the metal's surface energy if that is less. The contact angle follows from it by the Young–Dupré equation.", "method": "r²SCAN+rVV10 with PAW at 450 eV, in the DFT code. The learned potential PET-MAD searched for the face's reconstruction and the film's placing, and DFT relaxed the lowest that it found, with the ceramic's lower half held and the film's outer layers rigid. There is no dipole correction. Each material's crystal and surface energy, and an insulator's band edges, were calculated once beforehand, and aren't among this design's timed runs.", "check_against_measurements": {"summary": "The work of adhesion was compared with published wetting, mostly read at second hand (Samsonov 1980, Xiao 1996, Nicholas 1998, Frage 2002, and others). Nearly all is of liquid drops, whose works were divided by 0.78, the median ratio of the liquids' measured tensions to the calculated surface energies. Only six pairs on these crystals were scored, too few for a verdict. Changes between Ag, Cu, Co and Ni on TiN were 0.89 J/m² off, against 1.68 for predicting none. The one change of substrate was 2.7 J/m² off, against a single doubtful angle for Co on ZrN, so the least change is supported only for a change of metal. On TiN and TiC, Ag, Cu, Co and Sn came out 0.5 to 1.2 J/m² too high. Pairs that reacted in the laboratory or were disputed were left out, though some are allowed here, such as Co on TiC. The angle was not scored, and the height is unchecked. Those six are all on the rock salt structure. Two that were found later, Cu on Mo₂C and Ag on Ti₂SnC, were missed by 0.1 and 0.2 J/m². The second was calculated to wet fully, so its value is just twice silver's surface energy. The other structures are unchecked, as are films of Sb, Bi and compounds.", "properties": {"work of adhesion": {"bar": "missed, with an error in a change of 1.30 J/m² where at most 0.45 was allowed, on 4 independent changes where 8 were needed", "least_change_taken_as_resolved": "1.5 J/m²"}}}, "warnings": ["This face's ending names its highest atoms, or an ionic crystal's highest cation, which needn't make up its whole outer plane.", "The film is perfectly ordered, and none of its elements is let gather at a face. Its contact angle is only formal."], "work_of_adhesion_J_per_m2": 2.83, "work_to_part_J_per_m2": 2.83, "work_to_part_before_sides_relax_J_per_m2": 3.44, "work_to_part_by_PET_MAD_J_per_m2": 2.34, "given_back_as_sides_relax_J_per_m2": {"film": 0.34, "ceramic": 0.27}, "contact_angle_degrees": 65, "metal_surface_energy_J_per_m2": 2.0, "ceramic_surface_energy_mean_of_both_faces_J_per_m2": 3.34, "first_layer_above_highest_ceramic_atom_angstrom": 1.63, "first_layer_to_nearest_ceramic_atom": {"Al–W": {"least_angstrom": 2.53, "mean_angstrom": 2.76, "film_atoms": 10, "film_atoms_near_the_least": 7, "near_means_within_angstrom": 0.35}, "Al–C": {"least_angstrom": 2.11, "mean_angstrom": 2.44, "film_atoms": 10, "film_atoms_near_the_least": 6, "near_means_within_angstrom": 0.35}, "Ni–W": {"least_angstrom": 2.42, "mean_angstrom": 2.64, "film_atoms": 10, "film_atoms_near_the_least": 8, "near_means_within_angstrom": 0.35}, "Ni–C": {"least_angstrom": 1.95, "mean_angstrom": 2.38, "film_atoms": 10, "film_atoms_near_the_least": 6, "near_means_within_angstrom": 0.35}}, "in_the_top_angstrom_of_a_cell_of_the_bare_face": "4 C and 2 W", "area_angstrom2": 119.7, "film_principal_strains": [0.0678, -0.0292], "angle_as_laid_between_film_shortest_in_plane_bond_and_face_shortest_repeat_degrees": 0.0, "k_mesh": [5, 1, 1], "crystals": ["W₂C is indexed in Pbcn, with a = 4.710 Å, b = 6.064 Å, c = 5.195 Å, as DFT relaxed it. It started from the Materials Project's entry mp-2034, which PET-MAD relaxed first.", "NiAl is indexed in Pm-3m, with a = 2.857 Å, as DFT relaxed it. It started from the Crystallography Open Database's entry 9008802, which PET-MAD relaxed first."], "structure_relaxed_by_PET_MAD": {"cell_angstrom": [[0.0, -5.195, 0.0], [23.036, 0.0, 0.0], [0.0, 0.0, 29.181]], "elements": ["W", "W", "W", "W", "W", "W", "C", "C", "C", "C", "C", "C", "C", "C", "C", "C", "C", "C", "W", "W", "W", "W", "W", "W", "W", "W", "W", "W", "W", "W", "W", "W", "W", "W", "W", "W", "W", "W", "W", "W", "W", "W", "C", "C", "C", "C", "C", "C", "C", "C", "C", "C", "C", "C", "W", "W", "W", "W", "W", "W", "W", "W", "W", "W", "W", "W", "W", "W", "W", "W", "W", "W", "W", "W", "W", "W", "W", "W", "C", "C", "C", "C", "C", "C", "C", "C", "C", "C", "C", "C", "W", "W", "W", "W", "W", "W", "W", "W", "W", "W", "W", "W", "W", "W", "W", "W", "W", "W", "Al", "Al", "Al", "Al", "Al", "Al", "Al", "Al", "Al", "Al", "Ni", "Ni", "Ni", "Ni", "Ni", "Ni", "Ni", "Ni", "Ni", "Ni", "Al", "Al", "Al", "Al", "Al", "Al", "Al", "Al", "Al", "Al", "Ni", "Ni", "Ni", "Ni", "Ni", "Ni", "Ni", "Ni", "Ni", "Ni", "Al", "Al", "Al", "Al", "Al", "Al", "Al", "Al", "Al", "Al", "Ni", "Ni", "Ni", "Ni", "Ni", "Ni", "Ni", "Ni", "Ni", "Ni", "Al", "Al", "Al", "Al", "Al", "Al", "Al", "Al", "Al", "Al", "Ni", "Ni", "Ni", "Ni", "Ni", "Ni", "Ni", "Ni", "Ni", "Ni"], "positions_angstrom": [[18.244, -2.156, 15.507], [2.892, -2.204, 15.492], [10.603, -2.041, 15.498], [22.048, -0.543, 15.505], [6.752, -0.465, 15.57], [14.468, -0.48, 15.478], [16.39, -1.236, 15.84], [1.001, -1.287, 15.915], [8.7, -1.234, 15.832], [20.121, -1.301, 15.741], [4.826, -1.354, 15.816], [12.541, -1.287, 15.834], [19.018, -3.947, 14.832], [3.675, -3.978, 14.81], [11.333, -3.876, 14.844], [22.866, -3.915, 14.864], [7.508, -3.855, 14.853], [15.205, -3.867, 14.798], [17.098, -4.752, 14.725], [1.737, -4.801, 14.787], [9.418, -4.709, 14.66], [20.922, -3.093, 14.77], [5.564, -3.066, 14.758], [13.262, -3.044, 14.797], [19.726, -0.41, 13.853], [4.378, -0.444, 13.867], [12.086, -0.353, 13.885], [15.892, -2.184, 13.858], [0.542, -2.202, 13.912], [8.209, -2.175, 13.884], [18.588, -3.025, 12.894], [3.226, -3.043, 12.899], [10.917, -2.999, 12.897], [22.424, -4.77, 12.918], [7.043, -4.771, 12.916], [14.737, -4.755, 12.882], [17.382, -0.406, 12.018], [2.019, -0.421, 12.023], [9.703, -0.4, 12.032], [21.233, -2.195, 12.023], [5.864, -2.198, 12.028], [13.543, -2.178, 12.018], [19.317, -1.288, 11.967], [3.95, -1.296, 11.978], [11.64, -1.262, 11.986], [15.474, -1.308, 11.974], [0.117, -1.32, 12.001], [7.791, -1.308, 11.985], [21.991, -3.896, 11.042], [6.628, -3.898, 11.042], [14.308, -3.882, 11.027], [18.15, -3.9, 11.032], [2.788, -3.907, 11.034], [10.464, -3.892, 11.039], [20.071, -4.766, 11.034], [4.707, -4.773, 11.032], [12.384, -4.754, 11.04], [16.228, -3.023, 11.022], [0.868, -3.028, 11.036], [8.541, -3.025, 11.035], [22.734, -0.422, 10.085], [7.377, -0.422, 10.085], [15.056, -0.422, 10.085], [18.895, -2.176, 10.085], [3.537, -2.176, 10.085], [11.216, -2.176, 10.085], [21.44, -3.032, 9.182], [6.082, -3.032, 9.182], [13.761, -3.032, 9.182], [17.6, -4.761, 9.183], [2.242, -4.761, 9.183], [9.921, -4.761, 9.183], [20.299, -0.327, 8.243], [4.942, -0.327, 8.243], [12.62, -0.327, 8.243], [16.46, -2.272, 8.242], [1.103, -2.272, 8.242], [8.781, -2.272, 8.242], [22.216, -1.285, 8.284], [6.859, -1.285, 8.284], [14.537, -1.285, 8.284], [18.377, -1.313, 8.284], [3.019, -1.313, 8.284], [10.698, -1.313, 8.284], [18.558, -4.058, 5.502], [3.2, -4.058, 5.502], [10.879, -4.058, 5.502], [22.396, -3.735, 5.5], [7.039, -3.735, 5.5], [14.718, -3.735, 5.5], [0.01, -4.768, 7.279], [7.689, -4.768, 7.279], [15.368, -4.768, 7.279], [19.208, -3.025, 7.279], [3.85, -3.025, 7.279], [11.529, -3.025, 7.279], [17.786, -0.471, 6.526], [2.428, -0.471, 6.526], [10.107, -0.471, 6.526], [21.626, -2.126, 6.526], [6.268, -2.126, 6.526], [13.947, -2.126, 6.526], [16.772, -3.071, 5.757], [1.415, -3.071, 5.757], [9.094, -3.071, 5.757], [20.613, -4.722, 5.756], [5.256, -4.722, 5.756], [12.934, -4.722, 5.756], [23.094, -3.061, 16.929], [20.706, -4.528, 17.52], [25.24, -6.542, 17.78], [29.91, -3.766, 17.562], [27.61, -5.106, 17.423], [32.217, -2.402, 17.654], [36.815, -4.174, 17.571], [34.511, -5.799, 17.63], [39.174, -2.546, 17.484], [41.453, -6.061, 17.752], [23.044, -5.634, 17.737], [20.73, -2.055, 17.445], [25.361, -3.963, 17.636], [30.043, -6.516, 17.834], [27.707, -2.505, 17.523], [32.172, -5.064, 17.375], [36.686, -6.956, 17.536], [34.486, -3.312, 17.71], [39.158, -5.125, 17.532], [41.439, -3.576, 17.724], [24.114, -4.73, 19.649], [21.777, -6.34, 19.614], [26.407, -3.179, 19.632], [31.019, -5.368, 19.661], [28.664, -6.872, 19.681], [33.301, -3.931, 19.639], [37.917, -5.916, 19.56], [35.607, -2.309, 19.652], [40.201, -4.302, 19.646], [42.558, -2.697, 19.637], [21.836, -3.686, 19.508], [42.562, -5.238, 19.635], [24.06, -2.184, 19.634], [28.673, -4.248, 19.617], [26.446, -5.729, 19.608], [30.987, -2.811, 19.681], [35.619, -4.905, 19.594], [33.276, -6.497, 19.642], [37.929, -3.277, 19.538], [40.198, -6.899, 19.643], [22.931, -2.982, 21.661], [20.627, -4.541, 21.661], [25.234, -6.619, 21.661], [29.842, -3.502, 21.661], [27.538, -5.061, 21.661], [32.145, -1.944, 21.661], [36.752, -4.021, 21.661], [34.449, -5.58, 21.661], [39.056, -2.463, 21.661], [41.36, -6.1, 21.661], [22.931, -5.58, 21.661], [20.627, -1.944, 21.661], [25.234, -4.022, 21.661], [29.842, -6.1, 21.661], [27.538, -2.463, 21.661], [32.145, -4.541, 21.661], [36.753, -6.619, 21.661], [34.449, -2.982, 21.661], [39.056, -5.061, 21.661], [41.36, -3.502, 21.661], [24.082, -4.801, 23.681], [21.779, -6.359, 23.681], [26.386, -3.242, 23.681], [30.993, -5.32, 23.681], [28.69, -6.879, 23.681], [33.297, -3.762, 23.681], [37.904, -5.84, 23.681], [35.601, -2.203, 23.681], [40.208, -4.281, 23.681], [42.512, -2.723, 23.681], [21.779, -3.762, 23.681], [42.512, -5.32, 23.681], [24.082, -2.203, 23.681], [28.69, -4.281, 23.681], [26.386, -5.84, 23.681], [30.993, -2.723, 23.681], [35.601, -4.801, 23.681], [33.297, -6.359, 23.681], [37.904, -3.242, 23.681], [40.208, -6.879, 23.681]]}, "structure_relaxed_by_DFT": {"cell_angstrom": [[0.0, -5.195, 0.0], [23.036, 0.0, 0.0], [0.0, 0.0, 29.181]], "elements": ["W", "W", "W", "W", "W", "W", "C", "C", "C", "C", "C", "C", "C", "C", "C", "C", "C", "C", "W", "W", "W", "W", "W", "W", "W", "W", "W", "W", "W", "W", "W", "W", "W", "W", "W", "W", "W", "W", "W", "W", "W", "W", "C", "C", "C", "C", "C", "C", "C", "C", "C", "C", "C", "C", "W", "W", "W", "W", "W", "W", "W", "W", "W", "W", "W", "W", "W", "W", "W", "W", "W", "W", "W", "W", "W", "W", "W", "W", "C", "C", "C", "C", "C", "C", "C", "C", "C", "C", "C", "C", "W", "W", "W", "W", "W", "W", "W", "W", "W", "W", "W", "W", "W", "W", "W", "W", "W", "W", "Al", "Al", "Al", "Al", "Al", "Al", "Al", "Al", "Al", "Al", "Ni", "Ni", "Ni", "Ni", "Ni", "Ni", "Ni", "Ni", "Ni", "Ni", "Al", "Al", "Al", "Al", "Al", "Al", "Al", "Al", "Al", "Al", "Ni", "Ni", "Ni", "Ni", "Ni", "Ni", "Ni", "Ni", "Ni", "Ni", "Al", "Al", "Al", "Al", "Al", "Al", "Al", "Al", "Al", "Al", "Ni", "Ni", "Ni", "Ni", "Ni", "Ni", "Ni", "Ni", "Ni", "Ni", "Al", "Al", "Al", "Al", "Al", "Al", "Al", "Al", "Al", "Al", "Ni", "Ni", "Ni", "Ni", "Ni", "Ni", "Ni", "Ni", "Ni", "Ni"], "positions_angstrom": [[18.288, -2.146, 15.474], [2.926, -2.174, 15.46], [10.629, -2.033, 15.477], [22.056, -0.56, 15.464], [6.785, -0.455, 15.55], [14.485, -0.501, 15.451], [16.417, -1.236, 15.833], [1.01, -1.286, 15.899], [8.719, -1.217, 15.84], [20.129, -1.285, 15.774], [4.856, -1.345, 15.799], [12.56, -1.292, 15.809], [19.024, -3.94, 14.802], [3.694, -3.95, 14.791], [11.339, -3.877, 14.837], [22.873, -3.916, 14.835], [7.51, -3.853, 14.807], [15.224, -3.88, 14.778], [17.094, -4.774, 14.679], [1.736, -4.797, 14.8], [9.404, -4.707, 14.617], [20.922, -3.084, 14.74], [5.563, -3.03, 14.683], [13.264, -3.053, 14.822], [19.751, -0.407, 13.825], [4.396, -0.424, 13.828], [12.096, -0.346, 13.85], [15.918, -2.18, 13.839], [0.56, -2.201, 13.874], [8.244, -2.163, 13.859], [18.594, -3.026, 12.876], [3.238, -3.03, 12.886], [10.935, -3.01, 12.888], [22.458, -4.758, 12.907], [7.054, -4.761, 12.891], [14.762, -4.75, 12.875], [17.388, -0.415, 12.0], [2.026, -0.42, 12.007], [9.709, -0.41, 12.002], [21.239, -2.194, 12.012], [5.87, -2.183, 12.004], [13.553, -2.176, 12.001], [19.319, -1.288, 11.943], [3.951, -1.291, 11.953], [11.638, -1.265, 11.966], [15.473, -1.31, 11.96], [0.116, -1.319, 11.979], [7.794, -1.306, 11.961], [21.988, -3.898, 11.034], [6.63, -3.896, 11.026], [14.31, -3.886, 11.022], [18.147, -3.898, 11.021], [2.79, -3.898, 11.026], [10.464, -3.891, 11.031], [20.066, -4.759, 11.024], [4.707, -4.757, 11.03], [12.383, -4.751, 11.034], [16.23, -3.026, 11.023], [0.867, -3.033, 11.034], [8.546, -3.028, 11.029], [22.734, -0.422, 10.085], [7.377, -0.422, 10.085], [15.056, -0.422, 10.085], [18.895, -2.176, 10.085], [3.537, -2.176, 10.085], [11.216, -2.176, 10.085], [21.44, -3.032, 9.182], [6.082, -3.032, 9.182], [13.761, -3.032, 9.182], [17.6, -4.761, 9.183], [2.242, -4.761, 9.183], [9.921, -4.761, 9.183], [20.299, -0.327, 8.243], [4.942, -0.327, 8.243], [12.62, -0.327, 8.243], [16.46, -2.272, 8.242], [1.103, -2.272, 8.242], [8.781, -2.272, 8.242], [22.216, -1.285, 8.284], [6.859, -1.285, 8.284], [14.537, -1.285, 8.284], [18.377, -1.313, 8.284], [3.019, -1.313, 8.284], [10.698, -1.313, 8.284], [18.558, -4.058, 5.502], [3.2, -4.058, 5.502], [10.879, -4.058, 5.502], [22.396, -3.735, 5.5], [7.039, -3.735, 5.5], [14.718, -3.735, 5.5], [0.01, -4.768, 7.279], [7.689, -4.768, 7.279], [15.368, -4.768, 7.279], [19.208, -3.025, 7.279], [3.85, -3.025, 7.279], [11.529, -3.025, 7.279], [17.786, -0.471, 6.526], [2.428, -0.471, 6.526], [10.107, -0.471, 6.526], [21.626, -2.126, 6.526], [6.268, -2.126, 6.526], [13.947, -2.126, 6.526], [16.772, -3.071, 5.757], [1.415, -3.071, 5.757], [9.094, -3.071, 5.757], [20.613, -4.722, 5.756], [5.256, -4.722, 5.756], [12.934, -4.722, 5.756], [23.139, -3.094, 16.998], [20.759, -4.563, 17.523], [25.28, -6.571, 17.766], [29.947, -3.781, 17.572], [27.609, -5.112, 17.392], [32.257, -2.413, 17.635], [36.863, -4.188, 17.556], [34.556, -5.784, 17.6], [39.197, -2.597, 17.428], [41.512, -6.096, 17.726], [23.091, -5.668, 17.659], [20.812, -2.121, 17.4], [25.372, -3.976, 17.562], [30.093, -6.511, 17.795], [27.773, -2.526, 17.446], [32.215, -5.07, 17.318], [36.705, -6.978, 17.471], [34.537, -3.308, 17.652], [39.184, -5.196, 17.474], [41.485, -3.588, 17.66], [24.13, -4.742, 19.583], [21.801, -6.353, 19.555], [26.422, -3.176, 19.563], [31.049, -5.368, 19.612], [28.677, -6.864, 19.613], [33.338, -3.95, 19.58], [37.946, -5.93, 19.51], [35.642, -2.314, 19.596], [40.229, -4.327, 19.574], [42.587, -2.704, 19.573], [21.844, -3.715, 19.519], [42.578, -5.23, 19.599], [24.067, -2.2, 19.577], [28.676, -4.229, 19.57], [26.461, -5.701, 19.568], [31.006, -2.798, 19.646], [35.655, -4.896, 19.563], [33.311, -6.516, 19.572], [37.963, -3.287, 19.507], [40.218, -6.929, 19.569], [22.963, -3.004, 21.597], [20.659, -4.562, 21.597], [25.267, -6.641, 21.597], [29.874, -3.524, 21.597], [27.57, -5.082, 21.597], [32.178, -1.965, 21.597], [36.785, -4.043, 21.597], [34.481, -5.602, 21.597], [39.089, -2.484, 21.597], [41.392, -6.121, 21.597], [22.963, -5.602, 21.597], [20.66, -1.965, 21.597], [25.267, -4.043, 21.597], [29.874, -6.121, 21.597], [27.57, -2.484, 21.597], [32.178, -4.563, 21.597], [36.785, -6.641, 21.597], [34.481, -3.004, 21.597], [39.089, -5.082, 21.597], [41.392, -3.524, 21.597], [24.115, -4.822, 23.618], [21.811, -6.381, 23.618], [26.419, -3.264, 23.618], [31.026, -5.342, 23.618], [28.722, -6.9, 23.618], [33.33, -3.783, 23.618], [37.937, -5.861, 23.618], [35.633, -2.225, 23.618], [40.24, -4.303, 23.618], [42.544, -2.744, 23.618], [21.811, -3.783, 23.618], [42.544, -5.342, 23.618], [24.115, -2.225, 23.618], [28.722, -4.303, 23.618], [26.418, -5.861, 23.618], [31.026, -2.744, 23.618], [35.633, -4.822, 23.618], [33.33, -6.381, 23.618], [37.937, -3.264, 23.618], [40.24, -6.9, 23.618]]}, "run_times": ["search of a film's placings with PET-MAD (188 atoms): 186 s on 16 vCPUs (AMD EPYC).", "r²SCAN+rVV10 relaxation of a slab, 5 runs (80 to 188 atoms): 97 to 550 s each on 16 vCPUs (AMD EPYC, Intel Xeon)."]}